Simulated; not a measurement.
{"formula": "MnP2O7", "space_group": "P-1", "property": "orbital make-up of the electronic states", "method": {"name": "r²SCAN+U (U = 1.7 eV on Mn), with Löwdin's projections of the states", "program": "our DFT code", "known_error": "In our tests on eleven compounds of Cr to Ni, VASP's U, which acts on other orbitals than our DFT code's, gave the d states 1 to 9 points more of the valence edge, in one made the lowest empty state another band's, and moved the d states' centre up by up to 0.4 eV and the anion's p down by up to 0.6 in the five where those were compared, while another choice of orbitals often changes a share by 10 to 60% of itself."}, "notes": ["Our DFT code projects the states on free atoms' orbitals, made orthogonal by Löwdin's method, and our own script averages over energy, so counts and shares are approximate.", "A shell's centre is the mean energy of the middle 80% of its filled states, over all its element's atoms, and its marks are the means around their 10% and 90% points. Its count includes its share of the bonds, so a formally empty shell has one too.", "What a shell has below the lowest energy that is counted, as in the 2s bands of N, O and F, is left out, so its count can be short.", "Energies are from the valence-band top, and states are counted down to −12 eV. A shell may have gaps between its marks, so its centre is a mean and needn't be a level. Weight in a distant band can pull a mark far out, and the centre too.", "The U lowers the filled states of the shell that it acts on and raises the empty ones, so these figures depend on its size.", "The shares of the highest filled and the lowest empty state are means over any states that are degenerate with them. Those within 0.3 eV can differ, since a flatter band nearby can outweigh that state.", "The rest of the states lies in shells that aren't named, such as most elements' outer s, or in no orbital, as between the atoms. Most metals' empty p shells aren't projected on, so their neighbours' counts and shares take in part of that weight.", "The remaining notes are on the crystal's structure and ground state.", "In our tests on oxides, the gap in r²SCAN with a U missed measured ones by 0.5 eV on average, and was about as often too wide as too narrow.", "r²SCAN+U can choose the wrong magnetic order, or give one to a crystal that really has none."], "caution": "The crystal's structure or ground state is in some doubt; see the notes after the results.", "values": {"filled_shells": {"Mn 3d": {"electrons_per_atom": 4.7, "centre_eV": -4.14, "lower_mark_eV": -6.6, "upper_mark_eV": -1.3}, "P 3p": {"electrons_per_atom": 1.1, "centre_eV": -5.39, "lower_mark_eV": -9.1, "upper_mark_eV": -2.1}, "O 2p": {"electrons_per_atom": 5.0, "centre_eV": -2.96, "lower_mark_eV": -7.0, "upper_mark_eV": -0.5}}, "shares_within_0.3_eV_of_the_valence_band_top_percent": {"O 2p": 93, "Mn 3d": 5, "the rest": 2}, "shares_within_0.3_eV_of_the_conduction_band_bottom_percent": {"Mn 3d": 54, "O 2p": 35, "P 3p": 2, "the rest": 10}, "shares_of_the_highest_filled_state_percent": {"O 2p": 93, "Mn 3d": 5, "P 3p": 1, "the rest": 1}, "shares_of_the_lowest_empty_state_percent": {"Mn 3d": 57, "O 2p": 29, "P 3p": 4, "the rest": 11}, "other_spins_edge_below_the_valence_band_top_eV": 0.1, "other_spins_edge_above_the_conduction_band_bottom_eV": 0.8, "top_and_bottom_have_opposite_spins": false}, "structure": {"cell": {"a": 4.831, "b": 6.634, "c": 8.208, "alpha": 113.12, "beta": 89.53, "gamma": 90.6}, "sites": [["Mn", "2i", 0.2454, 0.2762, 0.2378], ["P", "2i", 0.2513, 0.3961, 0.6584], ["P", "2i", 0.2667, 0.0572, 0.8237], ["O", "2i", 0.0535, 0.5441, 0.3116], ["O", "2i", 0.0789, 0.8617, 0.7299], ["O", "2i", 0.3491, 0.3254, 0.4688], ["O", "2i", 0.1533, 0.2178, 0.9998], ["O", "2i", 0.2802, 0.1784, 0.6921], ["O", "2i", 0.436, 0.0086, 0.1632], ["O", "2i", 0.4386, 0.5699, 0.7889]], "relaxed_in": "r²SCAN+U (U = 1.7 eV on Mn)", "starting_structure": "a calculated one from the Materials Project"}, "ground_state": {"method": "r²SCAN+U", "program": "our DFT code", "energy_above_hull_meV_per_atom": 9, "magnetic_order": "ferromagnetic", "kind_of_order_is_decided_in_this_method": false}, "notes_on_the_results": {"notes": ["The remaining notes are on the crystal's structure and ground state.", "The crystal's relaxation moved far from the starting structure.", "The crystal lies 9 meV per atom above another structure of this formula, one from the Materials Project in space group P-1 too but with its atoms arranged differently.", "The magnetic order is undecided, since the lowest states are too close to rank with confidence.", "The gap depends on the order: in r²SCAN+U and on the same k-points, another state, with opposed spins and no net moment, has a gap that is 0.09 eV wider."]}, "run_times": {"this_property": ["Our DFT code, r²SCAN+U single point with density of states (20 atoms, 80 k-points, 864-point k-mesh for the density of states, spin-polarised): 2.7 min on 16 vCPUs (Intel Xeon)."]}}